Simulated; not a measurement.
{"formula": "CsAg2InBr6", "space_group": "R3", "property": "refractive index and optical absorption", "method": {"name": "r²SCAN+rVV10 by independent particles, moved to HSE06's gap, without excitons, local fields, phonons or spin–orbit coupling", "program": "dft", "known_error": "In our tests on 54 crystals with direct gaps over 1.2 eV, it missed the refractive index measured below the gap by 3% on average, while Abbe numbers were about a quarter too high, and absorption near the edge was often only half the measured."}, "notes": ["The onsets share the error of HSE06's gap. In our tests on 80 compounds of Cu or Ag, HSE06 missed the measured gap by 0.35 eV on average, and was usually too narrow.", "Coordinates of k are in the reciprocal axes of the conventional cell.", "The remaining notes are on the crystal's structure and ground state.", "r²SCAN+rVV10 puts Cu's and Ag's filled d levels too high, so such a compound's gap is typically 1 to 2 eV too narrow, and can close."], "structure": {"cell": {"a": 7.261, "c": 20.26}, "sites": [["Cs", "3a", 0, 0, 0], ["Ag", "3a", 0, 0, 0.1985], ["Ag", "3a", 0, 0, 0.7291], ["In", "3a", 0, 0, 0.5435], ["Br", "9b", 0.01, 0.3605, 0.1369], ["Br", "9b", 0.1276, 0.7892, 0.2944]], "relaxed_in": "r²SCAN+rVV10", "starting_structure": "a calculated one from the Alexandria database"}, "values": {"refractive_index_at_long_wavelengths": 2.0, "electronic_permittivity": 4.02, "refractive_index_at_589_nm": 2.09, "refractive_index_at_589_nm_by_polarisation": {"across c": 2.09, "along c": 2.1}, "birefringence_at_long_wavelengths": 0.009, "birefringence_at_589_nm": 0.006, "abbe_number": null, "onset_of_direct_absorption_at_1_per_μm_eV": 2.86, "onset_above_band_gap_eV": 0.64, "onset_of_direct_absorption_at_10_per_μm_eV": 3.6, "direct_absorption_at_589_nm_per_μm": 0, "efficiency_of_an_ideal_solar_cell_0.5_μm_thick_by_direct_absorption_percent": 6.6}, "ground_state": {"method": "r²SCAN+rVV10", "program": "dft", "energy_above_hull_meV_per_atom": 71, "magnetic_order": "none"}, "notes_on_the_results": {"notes": ["Every transition is moved up by 0.76 eV, which makes the least direct gap 2.31 eV, as in HSE06. The band gap in HSE06 is 2.22 eV, and without phonons nothing is absorbed between the two.", "The transition across r²SCAN+rVV10's least direct gap, at a point near k = (0, 0, 0.13), is weak: its Kane energy 2|p|²/m is 0.02 eV, as a mean over polarisations (0.03 across c and 0.00 along c). The first transition at that point whose mean Kane energy is 1 eV or more lies 1.06 eV higher.", "Direct absorption that is under 1 per μm, but can still matter in a thick piece, begins at the least direct gap of 2.31 eV.", "The polarisations' onsets lie close together: their spread, from where one reaches 1 per μm to where all do, is 0.07 eV.", "Up to 9 eV, the mean ε₂, smoothed by 0.1 eV, has peaks of 1.6 at 3.8 eV, 3.4 at 6.3 eV and 4.7 at 8.3 eV.", "The mean index rises by 0.0855 from 656 to 486 nm, for an Abbe number of 12.8, which doesn't count, since the crystal absorbs at or near those wavelengths.", "Sunlight (AM1.5G) offers 10.2 mA/cm² above the band gap of 2.22 eV, of which a film 500 nm thick on a mirror, with no reflection at its front, absorbs 3.8 by direct transitions. With only the radiative loss of a perfect absorber with that gap, a film's efficiency would be 6.6%."]}, "run_times": {"this_property": ["HSE06 single point with band energies (10 atoms, 4×4×4 k-mesh, bands at 2 k-points): 46 s on 16 vCPUs (Intel Xeon).", "r²SCAN+rVV10 single point with independent-particle optics (10 atoms, 4×4×4 k-mesh, 106 bands, k·p interpolation between the k-points): 66 s on 4 vCPUs (Intel Xeon).", "r²SCAN+rVV10 single point with independent-particle optics (10 atoms, 4×4×4 k-mesh, 1 k-point for the optics, 20 empty bands): 63 s on 4 vCPUs (Intel Xeon).", "Together these used 21 vCPU-minutes."]}}